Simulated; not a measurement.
{"formula": "Eu2(CN2)Br2", "space_group": "C2/m", "property": "Bader charges", "method": {"name": "r²SCAN, with Bader's analysis of the density", "program": "our DFT code", "known_error": "In our tests on over 100 crystals, our DFT code's and VASP's mean charges of an element differed by 0.01 e in the median, and by about 0.3 e at most, in perchlorates, where our DFT code's match a calculation with all the electrons."}, "notes": ["A Bader charge is not an oxidation state: in a salt it's usually smaller, and in an alloy it also counts how the atoms share the space.", "Our own script averages the atoms' charges, and gives any maximum of the density on a bond between two like atoms of a non-metal or metalloid to those atoms.", "The remaining notes are on the crystal's structure and ground state.", "r²SCAN can make the volume of a compound of divalent Eu 5% too small.", "r²SCAN puts europium's filled 4f states too high, so the real gap may be much wider than r²SCAN's.", "r²SCAN can choose the wrong magnetic order, or give one to a crystal that really has none."], "structure": {"cell": {"a": 9.911, "b": 4.274, "c": 7.445, "beta": 97.5}, "sites": [["Eu", "4i", 0.319, 0, 0.215], ["C", "2a", 0, 0, 0], ["N", "4i", 0.1146, 0, 0.9528], ["Br", "4i", 0.3718, 0, 0.6508]], "relaxed_in": "r²SCAN", "starting_structure": "a calculated one, made by putting other elements into a structure from the Materials Project or the Crystallography Open Database and relaxing it with the learned potential PET-OMat"}, "values": {"mean_charges_e": {"Eu": 1.57, "C": 1.71, "N": -1.65, "Br": -0.78}, "mean_basin_volumes_Å3": {"Eu": 20.5, "C": 6.5, "N": 17.6, "Br": 36.6}}, "ground_state": {"method": "r²SCAN", "program": "our DFT code", "energy_above_hull_meV_per_atom": 0, "magnetic_order": "ferromagnetic"}, "run_times": {"this_property": ["Our DFT code, r²SCAN single point with Bader charges (7 atoms, 240 k-points, spin-polarised): 73 s on 4 vCPUs (Intel Xeon)."]}}